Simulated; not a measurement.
{"formula": "Ti2CoPd", "space_group": "P4/mmm", "property": "surface energy and work function", "of": {"face": "(1 0 0)", "termination": "half a plane of Ti, with CoPd at 1.53 Å beneath it as cut"}, "method": {"name": "r²SCAN on a slab", "program": "dft", "known_error": "In our r²SCAN tests on four faces of Fe and Ni, work functions were 0.25 to 1.0 eV too low, and Fe's mean surface energy matched measurement; other magnets' are untested."}, "notes": ["The slab was started in the crystal's magnetic order, and no other was tried at the face.", "The surface stress is rough: in our test on one face of a metal, it went from 0.8 to 1.9 N/m with the mesh and the thickness.", "The moments are sizes, for each element's outermost atoms, however deep those lie. Each is within a sphere whose radius is about 0.4 of its atom's shortest bond, so a change in that bond at the face changes the value by that alone.", "The cut leaves half of one plane on each side, and a face that ends in a whole plane can have very different values.", "The slab is bare and stoichiometric. A learned potential (PET-OMat) chose its cut and starting positions, from which r²SCAN relaxed it. A reconstruction may have been missed, and no other thickness was tried.", "The remaining notes are on the crystal's structure and ground state.", "r²SCAN puts the magnetic metals Cr, Fe and Co too low in energy beside many of their compounds, so one that has been made can seem unstable, most of all where that element is among its competing phases.", "r²SCAN can give a metal moments that are too large, or that the real one lacks, and can choose the wrong order."], "caution": "The crystal's structure or ground state is in some doubt; see the notes after the results.", "values": {"surface_energy_J_per_m2": 2.45, "work_function_eV": 3.42, "tensile_surface_stress_averaged_over_directions_N_per_m": 1.3, "outer_atoms_move_out_from_slab_middle_A": {"Ti": -0.32}, "moment_within_spheres_of_topmost_atoms_μB": {"Co": 0.42}, "their_moment_within_spheres_in_the_crystal_μB": {"Co": 1.61}}, "structure": {"cell": {"a": 3.056, "c": 6.241}, "sites": [["Ti", "2g", 0, 0, 0.2328], ["Co", "1c", 0.5, 0.5, 0], ["Pd", "1d", 0.5, 0.5, 0.5]], "relaxed_in": "r²SCAN", "starting_structure": "a calculated one from the Alexandria database", "slab": {"atoms": 40, "thickness_A": 15.3, "surface_cell": {"a": 3.06, "b": 12.48, "gamma": 90.0}}}, "ground_state": {"method": "r²SCAN", "program": "dft", "energy_above_hull_meV_per_atom": 45, "magnetic_order": "antiferromagnetic"}, "notes_on_the_results": {"notes": ["The cut breaks 21.0 Ti–Co (2.60 Å), 21.0 Ti–Pd (2.73 Å), 21.0 Ti–Ti (2.91 to 3.34 Å), 5.2 Co–Co (3.06 Å) and 5.2 Pd–Pd (3.06 Å) bonds per nm², for the two new faces together.", "Another cut of this face gives 2.12 J/m², as the mean of its two sides.", "Another cut of this face gives 2.12 J/m².", "The remaining notes are on the crystal's structure and ground state.", "The crystal's relaxation moved far from the starting structure."]}, "run_times": {"this_property": ["The learned potential PET-OMat, first guess at the structure, which DFT may not use (8 atoms): 7 s on 4 vCPUs (Intel Xeon).", "The learned potential PET-OMat, screening and relaxations of candidate slabs, 3 runs (at most 96 atoms): from 25 s (1 face) to 3.2 min (14 faces) on 16 vCPUs, summing to 4.4 min.", "r²SCAN relaxation in a fixed cell, 5 runs (spin-polarised, cell with vacuum): from 22 s (8 atoms, 144 k-points, 6 steps) to 4.9 min (40 atoms, 36 k-points, 8 steps) on 16 vCPUs (AMD EPYC), summing to 14 min.", "r²SCAN single point, 7 runs (spin-polarised): from 19 s (8 atoms, 1,944 k-points) to 3.2 min (40 atoms, 90 k-points, cell with vacuum) on 16 vCPUs (AMD EPYC), summing to 12 min.", "r²SCAN single point (8 atoms, 324 k-points, spin-polarised, cell with vacuum): 52 s on 4 vCPUs (AMD EPYC).", "Together these used 8.2 vCPU-hours.", "These runs were for 5 cuts of its faces together."]}}